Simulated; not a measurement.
{"formula": "KAsF6", "space_group": "R-3m", "property": "point defect", "of": {"defect": "Sr on K's site"}, "method": {"name": "r²SCAN supercell at one k-point, searched from several starting structures in PBEsol, corrected for its size, and set against HSE06's band edges", "program": "VASP 6.6.1, with our DFT code for the band edges and the permittivity, and pydefect 0.10.1 for the correction"}, "notes": ["Charges from +1 to −1 were calculated, in a supercell of 64 atoms whose images lie 9.8 Å apart. There, at one mean-value k-point, away from Γ, VASP relaxed eleven defect structures with PBEsol, and then, with r²SCAN, the best at each charge that the defect held. A relaxation stops, often at its first step in the second functional, once it is predicted to gain under 4 meV more in the first or 8 meV in the second, and that gain is counted. One that runs out of steps may have up to 50 meV left. The size correction (after Kumagai and Oba) uses a static permittivity of 4.6 to 5.3 by axis.", "The remaining notes are on the crystal's structure and ground state.", "A measured crystal that otherwise matches it is reported with a distortion to a lower symmetry, which the calculated one lacks.", "The gap of a halide in r²SCAN is typically 25 to 35% too narrow, by our tests."], "caution": "Some of these results are doubtful; see the notes after them.", "values": {"host_band_gap_eV": 7.96, "stable_charges": null, "transition_levels": [{"charges": "+1/0", "above_valence_band_eV": null, "below_conduction_band_eV": null}, {"charges": "0/-1", "above_valence_band_eV": null, "below_conduction_band_eV": null}], "formation_energy_with_fermi_level_at_valence_band_top_eV": {"+1": -4.48, "0": null, "-1": 7.72}, "formation_energy_with_fermi_level_in_mid_gap_eV": null, "growth_for_these_energies": {"favours_the_defect": "most", "chemical_potentials_from_elements_at_0_K_eV": {"Sr": -7.59, "K": -4.37}, "in_equilibrium_with": ["solid AsF₃ from the Materials Project", "solid SrF₂ from the Materials Project", "solid Sr(AsF₆)F (structure by analogy)"]}, "unpaired_electrons": {"+1": 0, "0": 1, "-1": 0}}, "structure": {"cell": {"a": 7.376, "c": 7.153}, "sites": [["K", "3a", 0, 0, 0], ["As", "3b", 0, 0, 0.5], ["F", "18h", 0.1104, 0.8896, 0.6424]], "relaxed_in": "r²SCAN", "starting_structure": "a calculated one from the Materials Project"}, "ground_state": {"method": "r²SCAN", "program": "our DFT code", "energy_above_hull_meV_per_atom": 0, "magnetic_order": "none"}, "notes_on_the_results": {"notes": ["Aligned by the mean electrostatic potential, HSE06's valence-band top lies 1.17 eV below r²SCAN's, and its conduction-band bottom 0.51 eV above r²SCAN's, whose gap is 6.28 eV with the supercell's settings. Unless it is said below, a deep level stays put while those edges move, so its depth changes by that edge's shift.", "The charges' crossing (+1/−1) lies 6.10 eV above the valence-band top.", "At a charge of +1, it has 12 F at 2.71 to 2.76 Å, where K had 12 F at 2.85 to 2.92 Å. At a charge of −1, it has 12 F at 2.35 to 3.05 Å, where K had 12 F at 2.85 to 2.92 Å, and lies 0.4 Å off the site. At a charge of 0 the defect has the localised electron. 32% of its orbital is on one As, with 66% in all on six F nearby. The As's 6 bonds to F, of 1.73 to 1.76 Å, lengthen by between 0.10 and 0.20 Å.", "The following capture's numbers are only for information, and aren't settled, since the energy of one of its two charges isn't. At a charge of 0 the defect can capture a hole from the valence-band top, which frees 4.89 eV. The atoms then move, by 3.3 amu^½ Å in mass-weighted distance, and give 2.31 eV to phonons, so the emission peaks at 2.58 eV. Of that relaxation, 0.48 eV is the correction for the cell's size, mostly for the ions' polarisation beyond it. The motion and its forces are only those within the cell. By the forces that set off that motion, the phonons' mean energy is 56 meV, and so the Huang–Rhys factor is 41. That makes the band 0.85 eV wide at half its height in the cold, and 0.95 eV at 300 K. The two states' parabolas cross 0.72 eV up, which is the classical barrier to capture without light. Any error in HSE06's gap passes into these energies.", "At a charge of 0 the electron is loosely trapped. In our tests such ones came out up to 1.1 eV deeper than in HSE06, so that charge's energy and levels aren't settled. That charge may be the lowest in mid-gap, so the energy there isn't settled.", "These numbers aren't settled, and are only for information. The charges that came out stable are +1, 0 and −1. With the Fermi level at the valence-band top, the formation energy came out at 0.41 eV at a charge of 0. A localised carrier's energy is from an orbital of the distorted cell without it, and moves with its band edge from r²SCAN to HSE06. Counted from the valence-band top, the runs put the level (+1/0) at 4.89 eV and the level (0/−1) at 7.30 eV. In mid-gap the formation energy came out at −0.50 eV.", "F₂ is taken as no richer than at 1000 K and 1 bar, and all else is at 0 K. With the Fermi level less than 4.48 eV above the valence-band top, or less than 0.24 eV below the conduction-band bottom, its energy is below zero, so it would form until it had pushed the Fermi level back.", "Only the nearest neighbours are listed, so longer bonds may be left out. HSE06 often makes so wide a gap too narrow, by a few tenths of an eV or, in the widest, by over 2 eV, so levels may lie further from one edge or both than is given, and one just inside the true gap may be missed. The edges' error also passes into the formation energies of charged states, and of those with a shallow or localised carrier.", "Another form of this crystal is 2 meV per atom lower, so this one may be unstable to a distortion that this supercell can't hold."], "on_the_method": {"known_error": "Twenty donors' levels were 0.15 eV from measured ones on average, but the seven deeper than 0.1 eV were 0.4 off and the worst 1.4; formation energies were 0.5 eV off for Schottky and Frenkel pairs, nearly all in halides, and a like calculation of neutral oxygen vacancies was 0.8 eV off."}}, "run_times": {"this_property": ["Our DFT code, r²SCAN single point (8 atoms, 100 k-points): 7 s on 4 vCPUs (AMD EPYC).", "Our DFT code, HSE06 single point (8 atoms, 54 k-points): 8 s on 16 vCPUs (AMD EPYC).", "Our DFT code, r²SCAN single point with band energies (8 atoms, 160 k-points, bands at 4 k-points): 10 s on 4 vCPUs (AMD EPYC).", "Our DFT code, r²SCAN DFPT Γ-point phonons, permittivity and Born charges with their ground state (8 atoms, 100 k-points, further k-points of its own for the field's response): 16 s on 16 vCPUs (AMD EPYC).", "pydefect, finite-size charge corrections, 16 runs: 2 to 4 s each on 4 vCPUs (AMD EPYC), summing to 45 s.", "Its runs, timed or not, include those on the perfect crystal, and any on an element, but not those behind its hull of competing phases."]}}